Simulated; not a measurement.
{"material": "amorphous Si₈₃N₁₀H₇ at 2.191 g/cm³", "nominal_atomic_percent": {"H": 7.0, "N": 10.0, "Si": 83.0}, "how_its_cells_were_made": "Learned potentials (NEPs) cooled 6 melts of about 106 atoms (starting temperature 2700 to 3400 K) at 6.9 to 470 K/ps, at the stated density. Of several coolings of each, the amorphous one of lowest energy was annealed by the learned potential PET-MAD. The amorphous ones were 4 from NEP89 and 2 from the NEP fitted to PBEsol. VASP, in r²SCAN+rVV10 without spin, then relaxed each glass's atoms at 0 K. Springs hindered gas molecules from forming while it was hot. The density is an input. So fast a quench leaves far more dangling bonds than a real film has, and the composition may really crystallise or unmix.", "cell": "Number 6 of 6. One cell's values scatter about the glass's.", "atoms_in_the_cell": {"H": 7, "N": 11, "Si": 88}, "structure": {"method": "A learned potential's quench, last relaxed in r²SCAN+rVV10 by our DFT code.", "cubic_cell_side_angstrom": 12.589, "positions_angstrom": {"H": [[8.67, 1.42, 7.08], [3.65, 6.48, 2.44], [2.43, 2.72, 8.44], [9.74, 8.54, 4.31], [7.59, 10.28, 4.46], [0.84, 8.74, 7.54], [6.46, 11.94, 4.53]], "N": [[1.0, 6.68, 9.02], [10.71, 8.27, 10.49], [3.9, 4.62, 9.36], [11.91, 10.05, 4.01], [6.44, 9.94, 9.77], [8.68, 8.66, 8.6], [11.8, 6.65, 0.08], [11.16, 7.52, 7.67], [4.83, 4.66, 1.23], [10.82, 10.38, 8.32], [11.66, 8.22, 2.43]], "Si": [[7.57, 8.63, 9.99], [10.22, 10.88, 6.7], [6.48, 6.5, 10.18], [1.45, 0.8, 7.06], [12.11, 8.06, 11.59], [6.09, 2.96, 7.08], [12.3, 10.23, 12.49], [12.39, 1.35, 8.63], [4.48, 5.41, 10.79], [5.8, 0.25, 11.13], [9.32, 3.2, 4.82], [6.01, 11.27, 1.6], [4.29, 4.02, 2.76], [7.67, 4.76, 11.47], [11.04, 2.09, 1.76], [6.04, 8.59, 6.57], [1.35, 6.22, 5.6], [2.66, 2.31, 5.61], [5.0, 10.77, 7.16], [8.31, 6.65, 0.1], [3.16, 4.66, 5.97], [5.41, 2.02, 3.21], [7.66, 0.39, 9.7], [9.93, 10.63, 12.54], [5.47, 3.93, 12.37], [11.35, 11.75, 9.31], [4.31, 6.34, 1.11], [1.35, 1.69, 3.63], [0.46, 9.09, 3.13], [4.63, 4.73, 7.78], [3.26, 9.07, 1.19], [11.96, 5.09, 11.76], [11.43, 6.63, 1.87], [10.27, 6.33, 6.8], [5.17, 12.02, 5.26], [0.35, 1.24, 10.97], [7.33, 7.64, 2.87], [12.23, 11.0, 5.37], [11.22, 4.48, 5.56], [2.33, 12.41, 2.53], [1.52, 7.74, 10.38], [9.36, 10.92, 2.15], [9.23, 3.56, 2.46], [9.65, 12.42, 10.96], [8.15, 9.62, 7.19], [10.74, 1.74, 11.96], [6.88, 11.11, 8.48], [1.37, 4.29, 0.27], [3.31, 11.11, 4.21], [4.42, 0.48, 1.73], [9.46, 3.97, 8.7], [11.69, 3.68, 7.88], [5.12, 5.24, 4.61], [0.13, 5.24, 3.75], [9.54, 0.55, 2.94], [1.81, 10.23, 5.84], [4.43, 1.76, 12.26], [12.41, 0.74, 5.22], [7.43, 10.0, 3.0], [10.02, 0.86, 5.28], [7.98, 2.15, 8.21], [2.44, 3.69, 9.58], [7.29, 4.27, 5.56], [10.4, 8.71, 8.83], [2.72, 11.18, 7.73], [2.26, 2.53, 11.59], [9.13, 6.0, 2.19], [0.36, 7.33, 7.56], [9.91, 3.88, 11.09], [0.47, 5.04, 9.49], [2.56, 10.16, 9.9], [2.03, 8.22, 4.67], [5.26, 9.61, 0.19], [5.6, 7.57, 4.45], [7.6, 1.85, 2.21], [6.26, 7.6, 0.77], [8.14, 5.63, 7.26], [2.65, 6.29, 12.02], [6.11, 6.58, 7.89], [1.74, 3.81, 2.64], [3.89, 8.91, 3.46], [10.56, 9.29, 3.29], [4.9, 1.69, 5.51], [0.63, 11.44, 10.72], [5.04, 10.54, 10.7], [9.27, 8.55, 11.57], [1.41, 10.47, 1.5], [7.34, 0.22, 0.41]]}}, "density": {"method": "It's an input.", "g_per_cm3": 2.19}, "pressure": {"method": "The static pressure at that density, in r²SCAN+rVV10 by our DFT code.", "known_error": "It was within 1.5 GPa of VASP's in 19 films. It depends on the quench, and isn't a prediction of a deposited film's stress.", "gpa": -2.7}, "thermal_conductivity": {"method": "Calculated by the harmonic theory of Allen and Feldman, in r²SCAN+rVV10 without spin, by our plane-wave PAW DFT code. That relaxed the cell's atoms again at its volume, to 0.003 eV/Å, and found its force constants by perturbation theory, at 500 eV and the k-point (¼, ¼, ¼). They were interpolated to 4×4×4 wavevectors. The long-ranged forces of the Born charges are left out in this cell, where the filled and empty levels at that k-point, which may be a defect's, lie within 0.5 eV, and the levels there are smeared by 0.05 eV. A mode's diffusivity sums its couplings to the others by the heat flux, and we gave that sum's delta function a Gaussian's standard deviation of 1.1 meV, which is four spacings of the lower half of the modes. The modes have Bose–Einstein statistics, and the structure is frozen at every temperature. Anharmonicity, the long free paths of sound waves, any electrons' heat and a film's interfaces are left out.", "known_error": "It failed its check, and can read far too low. For 17 films of silicon nitride, silicon and carbon at room temperature, it gave a median 0.7 of the measured value, and 0.4 to 1.0 for eight in ten. It told them apart no better than one constant does. Hydrogenated silicon came out at a third of the measured value, and a bulk diamond-like carbon at under a tenth. Three carbon films read 0.8 to 1.5 at room temperature, and 0.4 to 0.9 at 100 K.", "cautions": ["Some of these results are doubtful; see the notes after them."], "at_300_k_w_per_m_k": 0.639, "along_x_y_and_z_at_300_k_w_per_m_k": [0.655, 0.692, 0.572], "by_temperature_w_per_m_k": {"100 K": 0.391, "150 K": 0.51, "200 K": 0.576, "250 K": 0.615, "300 K": 0.639, "400 K": 0.666, "500 K": 0.679, "600 K": 0.687}, "notes_on_the_results": {"cautions": ["In this cell, halving or doubling the Gaussian changes the value at 100 K by 13%."]}}, "run_times": ["r²SCAN+rVV10 relaxation, perturbation theory and Allen–Feldman sums in our DFT code (106 atoms): 1,469 s on 16 vCPUs (AMD EPYC)."]}